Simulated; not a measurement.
{"formula": "Ta2Rh2Au", "space_group": "P4/mbm", "property": "plasma frequency and Fermi velocity", "method": {"name": "r²SCAN", "program": "The DFT code and BoltzTraP2 26.3.1", "known_error": "In our tests on 28 metals, its plasma frequencies missed the measured ones by 13% in the median and were mostly too high, most of all in the magnets Fe and FeSn, at 1.7 and 2.6 times the measured."}, "notes": ["BoltzTraP2 interpolated the bands from 828 irreducible k-points. The sums over the Fermi surface are at 300 K, without spin–orbit coupling. The plasma frequency is Drude's, unscreened. All electrons are taken to have one mean free path λ, which isn't calculated. Correlations that make electrons heavier are left out."], "values": {"plasma_frequency_eV": 3.83, "rms_fermi_velocity_1e5_m_per_s": 3.6, "resistivity_times_mean_free_path_1e-16_ohm_m2": 13.2, "lowest_plasma_frequency_eV": 3.65, "highest_plasma_frequency_eV": 4.18, "resistivity_times_mean_free_path_along_best_axis_1e-16_ohm_m2": 10.3, "resistivity_times_mean_free_path_along_worst_axis_1e-16_ohm_m2": 15.4}, "structure": {"cell": {"a": 7.471, "c": 2.948}, "sites": [["Ta", "4g", 0.1671, 0.6671, 0], ["Rh", "4h", 0.369, 0.869, 0.5], ["Au", "2b", 0, 0, 0.5]], "relaxed_in": "r²SCAN", "starting_structure": "a calculated one from the Alexandria database"}, "ground_state": {"method": "r²SCAN", "program": "dft", "energy_above_hull_meV_per_atom": 84, "magnetic_order": "none"}, "notes_on_the_results": {"notes": ["The plasma frequency is 3.65 eV in the ab plane and 4.18 along c, with a root mean square of 3.83. On their own k-mesh, these sums have 0.71 states per eV and atom at the Fermi level.", "The resistivity times λ is 15.4 × 10⁻¹⁶ Ω m² in the ab plane and 10.3 along c, with a harmonic mean of 13.2."]}, "run_times": {"this_property": ["r²SCAN single point with band energies (10 atoms, 256 k-points, bands at 60 k-points): 18 s on 4 vCPUs (Intel Xeon).", "r²SCAN single point with band energies, 6 runs (10 atoms, 256 k-points): from 6 s (bands at 330 k-points) to 37 s (bands at 828 k-points) on 16 vCPUs, summing to 1.8 min.", "BoltzTraP2, band interpolation and Boltzmann transport, 4 runs (10 atoms, 9 bands): from 6 s (60 irreducible k-points) to 10 s (828 irreducible k-points) on 4 vCPUs (AMD EPYC), summing to 31 s.", "Together these used 32 vCPU-minutes."]}}